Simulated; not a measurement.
{"material": "amorphous B₂Sr₂O₅ on InAs", "family": "amorphous insulators on silicon, germanium and other cubic channels", "design": {"channel": "InAs", "host": "B", "guest": "Sr", "share": 0.5, "nitrogen": 0}, "what": "one cell of amorphous B₂Sr₂O₅", "formula": "Sr26B26O65", "method": "Quenched from the melt with the learned potential PET-MAD, which also gave the vibrations, and relaxed with its cell in r²SCAN (our DFT code). The gap with vibrations is from one snapshot, so its difference from the gap at rest is noisy. A gap is at Γ. It passes over one filled level for every 20 anions, and up to as many empty ones that are spread over fewer than ten atoms. The optical permittivity is from r²SCAN in VASP.", "check_against_measurements": {"summary": "This method failed its check, against internal photoemission from one group on 12 channels and photoemission from seven groups on silicon. Between channels, a change in the insulator's conduction edge over the channel's valence edge was 0.68 eV off (root mean square), where 0.5 was allowed and predicting no change gives 0.70. A change of insulator was 0.69 eV off for electrons, against 0.64, and 0.87 for holes, against 0.92. Without silica, both were about twice as far off as predicting no change. Against internal photoemission, the conduction edges of insulators other than silica lay 0.5 eV too low on silicon, on average, and 0.5 eV too high on germanium. Barriers for holes were 0.7 eV too high on average, and Al₂O₃'s and HfO₂'s on silicon 0.9 to 2.3 eV too high. Nine of the alloy channels weren't compared, SiGe among them. The channel's gap, which the barrier for electrons subtracts, is unchecked, as are the density, the permittivity and the bonds.", "properties": {}}, "caveats": ["By our own rule, a cell is partly crystallised if its cations' strongest Bragg peak is over half a perfect crystal's. Glassy ones have 0.15 to 0.4 of it, and some lie between.", "The hybrid's gaps of these glasses can miss those of real films by about 2 eV either way. Silica's is 9.9 eV against a measured 8.9 (Afanas'ev and Stesmans, 2000)."], "quench_ps": 14.7, "partly_crystallised": false, "density_g_cm3": 3.531, "optical_permittivity_zz": 2.605, "gap_ev": {"r2scan": 4.196, "hse06": 5.312, "dielectric_dependent_pbe0": 7.343, "dielectric_dependent_pbe0_with_vibrations": 6.618}, "cations": {"B": {"anions_around": 3.0, "median_bond_angstrom": 1.376}, "Sr": {"anions_around": 6.923, "median_bond_angstrom": 2.569}}, "largest_force_left_ev_angstrom": 0.026, "structure_from_learned_potential": {"lattice_angstrom": [[11.971, 0.0, 0.0], [0.0, 11.971, 0.0], [0.0, 0.0, 11.971]], "sites_fractional": [["O", 0.4553, 0.6896, 0.9036], ["O", 0.9404, 0.3727, 0.353], ["O", 0.1371, 0.382, 0.368], ["Sr", 0.746, 0.9916, 0.7204], ["B", 0.7565, 0.1929, 0.139], ["O", 0.2993, 0.1094, 0.5868], ["O", 0.5112, 0.2052, 0.0819], ["B", 0.0422, 0.3434, 0.3128], ["Sr", 0.9506, 0.3667, 0.0539], ["B", 0.7212, 0.7771, 0.2124], ["O", 0.9295, 0.1575, 0.9994], ["B", 0.66, 0.7241, 0.4165], ["B", 0.005, 0.7007, 0.4671], ["O", 0.3697, 0.5777, 0.5387], ["B", 0.3128, 0.5182, 0.6283], ["O", 0.8618, 0.8324, 0.7723], ["B", 0.8697, 0.8361, 0.1671], ["Sr", 0.6291, 0.3921, 0.08], ["B", 0.7317, 0.4433, 0.5549], ["B", 0.9767, 0.4591, 0.8006], ["O", 0.9935, 0.5551, 0.763], ["O", 0.2007, 0.5144, 0.6177], ["O", 0.2025, 0.0245, 0.8023], ["O", 0.9424, 0.1881, 0.5221], ["B", 0.2255, 0.2917, 0.9535], ["Sr", 0.7183, 0.3271, 0.7604], ["O", 0.642, 0.5367, 0.2336], ["O", 0.2872, 0.9609, 0.3213], ["O", 0.3629, 0.7301, 0.6634], ["O", 0.5753, 0.8652, 0.7389], ["O", 0.2088, 0.9676, 0.1361], ["B", 0.1401, 0.9488, 0.7467], ["O", 0.5801, 0.2146, 0.6613], ["Sr", 0.7845, 0.7579, 0.9479], ["Sr", 0.3936, 0.4863, 0.9134], ["O", 0.1672, 0.2021, 0.9884], ["Sr", 0.5459, 0.6436, 0.7099], ["Sr", 0.5265, 0.485, 0.4317], ["O", 0.5107, 0.9745, 0.4802], ["O", 0.9649, 0.8755, 0.1311], ["O", 0.4755, 0.9734, 0.8756], ["O", 0.1573, 0.2354, 0.6527], ["O", 0.1787, 0.3988, 0.9877], ["O", 0.3622, 0.2239, 0.2282], ["Sr", 0.3111, 0.0408, 0.9715], ["B", 0.4366, 0.2129, 0.1546], ["Sr", 0.1486, 0.8934, 0.4633], ["O", 0.9797, 0.0465, 0.3819], ["O", 0.8426, 0.7372, 0.2266], ["O", 0.5589, 0.6929, 0.4513], ["O", 0.2096, 0.5911, 0.9316], ["Sr", 0.3862, 0.9359, 0.6791], ["Sr", 0.6033, 0.008, 0.0799], ["B", 0.3789, 0.7573, 0.9284], ["Sr", 0.8448, 0.6486, 0.6463], ["O", 0.9718, 0.784, 0.5395], ["Sr", 0.1941, 0.5759, 0.4093], ["O", 0.0552, 0.2821, 0.2152], ["Sr", 0.1239, 0.766, 0.0562], ["O", 0.3501, 0.5267, 0.2868], ["O", 0.7359, 0.1107, 0.2114], ["B", 0.3007, 0.9685, 0.2067], ["B", 0.5938, 0.6263, 0.1865], ["O", 0.7331, 0.1737, 0.0199], ["B", 0.552, 0.2251, 0.5518], ["O", 0.4094, 0.9755, 0.1651], ["O", 0.9854, 0.5892, 0.4915], ["O", 0.787, 0.2986, 0.1674], ["O", 0.4247, 0.4617, 0.1141], ["O", 0.4702, 0.2936, 0.5119], ["O", 0.0625, 0.729, 0.3715], ["O", 0.1214, 0.0965, 0.5082], ["Sr", 0.0252, 0.3821, 0.5536], ["O", 0.6627, 0.913, 0.9109], ["B", 0.6089, 0.0312, 0.4909], ["B", 0.9682, 0.8541, 0.8057], ["B", 0.1587, 0.5175, 0.0002], ["Sr", 0.365, 0.2729, 0.6981], ["O", 0.7597, 0.6977, 0.4615], ["O", 0.646, 0.4964, 0.6097], ["B", 0.8272, 0.1575, 0.9495], ["Sr", 0.7949, 0.2268, 0.3807], ["O", 0.7203, 0.6153, 0.8275], ["B", 0.3487, 0.696, 0.5572], ["O", 0.781, 0.481, 0.9661], ["B", 0.4153, 0.5403, 0.196], ["O", 0.0205, 0.9529, 0.7654], ["O", 0.8119, 0.1517, 0.8367], ["O", 0.6005, 0.1513, 0.47], ["B", 0.1911, 0.1493, 0.5876], ["Sr", 0.8475, 0.8873, 0.4118], ["O", 0.0938, 0.5432, 0.0891], ["B", 0.7024, 0.5225, 0.8929], ["O", 0.3242, 0.2891, 0.899], ["O", 0.7609, 0.8797, 0.1521], ["Sr", 0.3869, 0.1229, 0.4067], ["O", 0.7193, 0.4126, 0.4443], ["O", 0.4786, 0.6411, 0.1861], ["Sr", 0.0367, 0.0805, 0.165], ["O", 0.3073, 0.7552, 0.4708], ["Sr", 0.4499, 0.8264, 0.339], ["O", 0.6652, 0.7985, 0.3176], ["Sr", 0.2355, 0.3792, 0.1914], ["O", 0.7111, 0.9913, 0.5161], ["B", 0.0086, 0.114, 0.4713], ["O", 0.3776, 0.4784, 0.7112], ["Sr", 0.0404, 0.1589, 0.8193], ["B", 0.5679, 0.913, 0.8438], ["O", 0.1807, 0.8745, 0.6727], ["O", 0.2966, 0.8195, 0.9503], ["O", 0.0242, 0.787, 0.8787], ["Sr", 0.1633, 0.6824, 0.7509], ["O", 0.6551, 0.7123, 0.1369], ["O", 0.6019, 0.4624, 0.8825], ["O", 0.8287, 0.4213, 0.6142], ["O", 0.9646, 0.3598, 0.8339], ["Sr", 0.8398, 0.5462, 0.3396]]}, "structure_after_r2scan": {"lattice_angstrom": [[11.742, -0.087, 0.03], [-0.087, 11.701, 0.105], [0.03, 0.105, 12.322]], "sites_fractional": [["O", 0.4305, 0.6921, 0.8689], ["O", 0.9267, 0.3945, 0.2846], ["O", 0.1185, 0.3811, 0.3558], ["Sr", 0.7579, 0.9872, 0.7336], ["B", 0.7058, 0.1828, 0.1146], ["O", 0.267, 0.0998, 0.5555], ["O", 0.478, 0.16, 0.0436], ["B", 0.0325, 0.3448, 0.2887], ["Sr", 0.9406, 0.3756, 0.073], ["B", 0.716, 0.8026, 0.2469], ["O", 0.9287, 0.1623, 0.9973], ["B", 0.6674, 0.7287, 0.4443], ["B", 0.0195, 0.7034, 0.4676], ["O", 0.3663, 0.5753, 0.5352], ["B", 0.3193, 0.4995, 0.6179], ["O", 0.894, 0.8424, 0.7669], ["B", 0.8587, 0.8431, 0.1699], ["Sr", 0.6214, 0.4257, 0.0902], ["B", 0.7326, 0.4409, 0.556], ["B", 0.0098, 0.4653, 0.8073], ["O", 0.0413, 0.5503, 0.7506], ["O", 0.2266, 0.4401, 0.5874], ["O", 0.243, 0.0548, 0.7948], ["O", 0.9296, 0.2172, 0.4737], ["B", 0.2011, 0.3058, 0.9665], ["Sr", 0.6943, 0.3271, 0.7539], ["O", 0.6369, 0.5613, 0.2415], ["O", 0.2902, 0.9686, 0.3212], ["O", 0.3814, 0.7462, 0.6373], ["O", 0.5879, 0.8615, 0.7442], ["O", 0.2045, 0.9589, 0.1427], ["B", 0.1738, 0.9695, 0.7574], ["O", 0.5438, 0.1944, 0.673], ["Sr", 0.8422, 0.7317, 0.9454], ["Sr", 0.3874, 0.4885, 0.9106], ["O", 0.1833, 0.2019, 0.0147], ["Sr", 0.5506, 0.6383, 0.6996], ["Sr", 0.5255, 0.4795, 0.4319], ["O", 0.5167, 0.9825, 0.4893], ["O", 0.9447, 0.8634, 0.1035], ["O", 0.4837, 0.886, 0.9091], ["O", 0.1168, 0.2076, 0.637], ["O", 0.1642, 0.4013, 0.03], ["O", 0.4332, 0.22, 0.2267], ["Sr", 0.3176, 0.0391, 0.9845], ["B", 0.4992, 0.1759, 0.1488], ["Sr", 0.171, 0.8948, 0.4751], ["O", 0.9408, 0.0652, 0.3473], ["O", 0.8263, 0.7418, 0.2269], ["O", 0.5623, 0.6888, 0.464], ["O", 0.2128, 0.5876, 0.9535], ["Sr", 0.4081, 0.9516, 0.6696], ["Sr", 0.592, 0.9559, 0.075], ["B", 0.399, 0.7947, 0.9059], ["Sr", 0.8766, 0.6484, 0.6553], ["O", 0.9969, 0.7862, 0.5429], ["Sr", 0.1999, 0.5652, 0.4009], ["O", 0.0562, 0.263, 0.2131], ["Sr", 0.138, 0.7679, 0.0562], ["O", 0.3535, 0.4964, 0.2885], ["O", 0.6163, 0.1433, 0.1834], ["B", 0.2989, 0.9569, 0.2101], ["B", 0.5759, 0.6511, 0.2076], ["O", 0.7302, 0.1213, 0.0231], ["B", 0.5367, 0.2228, 0.5656], ["O", 0.4065, 0.9417, 0.1664], ["O", 0.0004, 0.5884, 0.4927], ["O", 0.7582, 0.2809, 0.1406], ["O", 0.4178, 0.4689, 0.1075], ["O", 0.4575, 0.2922, 0.5205], ["O", 0.063, 0.7347, 0.3681], ["O", 0.0842, 0.0865, 0.4809], ["Sr", 0.0243, 0.3804, 0.5482], ["O", 0.6861, 0.8729, 0.914], ["B", 0.6169, 0.0408, 0.5071], ["B", 0.9985, 0.8609, 0.8104], ["B", 0.1422, 0.5226, 0.0154], ["Sr", 0.318, 0.2683, 0.6859], ["O", 0.7657, 0.7005, 0.493], ["O", 0.6318, 0.4656, 0.6082], ["B", 0.8257, 0.1475, 0.9513], ["Sr", 0.7779, 0.2463, 0.3532], ["O", 0.7382, 0.6073, 0.8128], ["B", 0.3581, 0.6974, 0.5426], ["O", 0.7703, 0.5303, 0.9911], ["B", 0.4072, 0.5332, 0.1972], ["O", 0.0567, 0.9681, 0.794], ["O", 0.8048, 0.1562, 0.8429], ["O", 0.6086, 0.1639, 0.489], ["B", 0.1559, 0.1347, 0.5618], ["Sr", 0.8586, 0.8954, 0.4354], ["O", 0.0525, 0.5622, 0.0716], ["B", 0.7072, 0.5338, 0.8963], ["O", 0.2456, 0.3235, 0.8667], ["O", 0.7639, 0.9117, 0.1962], ["Sr", 0.3968, 0.1307, 0.4003], ["O", 0.7316, 0.4251, 0.4444], ["O", 0.4585, 0.6454, 0.1967], ["Sr", 0.0284, 0.0717, 0.1559], ["O", 0.3136, 0.7482, 0.4532], ["Sr", 0.4611, 0.8344, 0.3427], ["O", 0.6814, 0.8158, 0.3576], ["Sr", 0.2585, 0.3273, 0.198], ["O", 0.7179, 0.9987, 0.5375], ["B", 0.9824, 0.1273, 0.4326], ["O", 0.3738, 0.4927, 0.7138], ["Sr", 0.0566, 0.1763, 0.8325], ["B", 0.5902, 0.8664, 0.8537], ["O", 0.2048, 0.8887, 0.687], ["O", 0.2925, 0.8277, 0.9305], ["O", 0.0445, 0.7816, 0.8783], ["Sr", 0.2167, 0.6965, 0.7805], ["O", 0.6203, 0.7607, 0.1844], ["O", 0.6112, 0.461, 0.8881], ["O", 0.8287, 0.4267, 0.6189], ["O", 0.9744, 0.3778, 0.8588], ["Sr", 0.8504, 0.568, 0.343]]}, "run_times": ["r²SCAN and HSE06 on the channel's crystal in our DFT code (8 atoms): 52 s on 16 vCPUs (AMD EPYC).", "melt, quench and vibrations of the glass with PET-MAD, 6 runs (117 atoms): 2,378 to 2,568 s each on 4 vCPUs (AMD EPYC).", "r²SCAN relaxation of the glass in our DFT code, 6 runs (117 atoms): 240 to 799 s each on 16 vCPUs (AMD EPYC, Intel Xeon).", "levels of the glass in our DFT code, once with HSE06 and twice with dielectric-dependent PBE0, 6 runs (117 atoms): 255 to 711 s each on 16 vCPUs (AMD EPYC, Intel Xeon).", "melt and quench of the insulator on the channel with PET-MAD, 10 runs (271 atoms): 729 to 1,954 s each on 16 vCPUs (AMD EPYC, Intel Xeon).", "r²SCAN relaxation of the stack in our DFT code, 10 runs (271 atoms): 313 to 844 s each on 16 vCPUs (AMD EPYC, Intel Xeon)."]}